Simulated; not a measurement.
{"formula": "Lu3CuO6", "space_group": "P-1", "property": "band gap", "method": {"name": "HSE06, without phonons or spin–orbit coupling, but for the values that name the coupling", "program": "dft", "known_error": "In our one test on a compound with trivalent Cu, Ag or Au, the mixed-valent AgO, HSE06's gap was a few tenths of an eV narrower than the measured one, though it often overstates other metals' gaps between d levels."}, "notes": ["If this gap lies between the filled and the empty d levels of Cu, HSE06 may overstate it, since in pyrite it sets such levels over 1 eV farther apart than GW does (Zhang and Jiang, 2021, Front. Chem. 9, 747972).", "Coordinates of k are in the reciprocal axes of the conventional cell."], "structure": {"cell": {"a": 3.459, "b": 5.314, "c": 6.786, "alpha": 90.28, "beta": 102.15, "gamma": 91.86}, "sites": [["Lu", "1a", 0, 0, 0], ["Lu", "2i", 0.3912, 0.4658, 0.7313], ["Cu", "1b", 0, 0, 0.5], ["O", "2i", 0.1253, 0.8111, 0.2967], ["O", "2i", 0.1551, 0.3019, 0.3939], ["O", "2i", 0.4742, 0.7417, 0.9729]], "relaxed_in": "r²SCAN", "starting_structure": "a calculated one, made by putting other elements into a structure from the Materials Project or the Crystallography Open Database and relaxing it with the learned potential PET-OMat"}, "values": {"band_gap_eV": 1.89, "gap_type": "indirect", "valence_top_at": "Γ", "conduction_bottom_at": "zone-boundary point k = (0, 0.5, 0)", "least_direct_gap_eV": 2.34, "least_direct_gap_at": "zone-boundary point k = (0, 0.5, 0)", "band_gap_with_spin_orbit_eV": 1.82}, "ground_state": {"method": "r²SCAN", "program": "dft", "energy_above_hull_meV_per_atom": 25, "band_gap_eV": 0.64, "magnetic_order": "none"}, "notes_on_the_results": {"notes": ["The gap with spin–orbit coupling is HSE06's, less the 0.07 eV that the coupling takes from the gap in r²SCAN on this structure.", "In hindsight, the test on AgO probably shows no error of HSE06's."]}, "run_times": {"this_property": ["HSE06 single point with band energies (10 atoms, 128 k-points, bands at 3 k-points): 86 s on 16 vCPUs (AMD EPYC).", "r²SCAN+SOC single point with band energies (10 atoms, 128 k-points, with a search for the band edges): 3.3 min on 16 vCPUs (AMD EPYC).", "Together these used 76 vCPU-minutes.", "Of these, the runs added for a study of the band edges with spin–orbit coupling used 53 vCPU-minutes."]}}